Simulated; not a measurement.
{"formula": "ScZrS3", "space_group": "P-6c2", "property": "electric field gradients and quadrupole couplings", "method": {"name": "r²SCAN", "program": "dft", "known_error": "In our tests on 74 crystals, 83 quadrupole couplings of various elements lay typically 10% from the measured ones, and within 25% four times in five, though small ones can be far off."}, "notes": ["The gradients are for atoms at rest. Vzz is the tensor's principal value of largest size. A coupling is the size of eQVzz/h, for the isotope's tabulated quadrupole moment Q (Stone, IAEA, INDC(NDS)-0833, 2021)."], "caution": "Some of these results are doubtful; see the notes after them.", "values": {"sites": {"Sc": {"Vzz_1e21_V_per_m2": -2.57, "asymmetry": 0.0, "Vzz_axis": "along c", "isotope": "45Sc", "quadrupole_coupling_size_MHz": 13.7, "highest_NQR_line_MHz": 2.93}, "Zr": {"Vzz_1e21_V_per_m2": -9.81, "asymmetry": 0.0, "isotope": "91Zr", "quadrupole_coupling_size_MHz": 41.8, "highest_NQR_line_MHz": 12.5}, "S": {"Vzz_1e21_V_per_m2": -2.17, "asymmetry": 0.08, "isotope": "33S", "quadrupole_coupling_size_MHz": 3.64, "highest_NQR_line_MHz": 1.82}}}, "structure": {"cell": {"a": 6.357, "c": 6.282}, "sites": [["Sc", "2a", 0, 0, 0], ["Zr", "2c", "1/3", "2/3", 0], ["S", "6k", 0.0166, 0.3313, 0.25]], "relaxed_in": "r²SCAN", "starting_structure": "a calculated one from the Alexandria database"}, "ground_state": {"method": "r²SCAN", "program": "dft", "energy_above_hull_meV_per_atom": 83, "magnetic_order": "none"}, "notes_on_the_results": {"notes": ["At Zr and S, a coarser mesh of k-points may change the gradient by up to a quarter, or by 0.04 × 10²¹ V/m² where it is small."]}, "run_times": {"this_property": ["r²SCAN single point with electric field gradients (10 atoms, 13×13×13 k-mesh): 17 s on 16 vCPUs (Intel Xeon).", "r²SCAN single point with electric field gradients (10 atoms, 10×10×10 k-mesh): 26 s on 4 vCPUs (Intel Xeon).", "Together these used 6.3 vCPU-minutes."]}}